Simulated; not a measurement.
{"formula": "Li3Mn2(HP2O7)(P2O7)", "space_group": "P1", "property": "relaxed structure and formation energy", "method": {"name": "r²SCAN+U (U = 1.7 eV on Mn)", "program": "dft", "known_error": "On oxides and halides with a U in our tests, it missed measured formation enthalpies by 0.03 eV per atom and volumes by 1% on average. Its competing phases and elements may have used any of our builds. Put on one zero, their energies agreed within 0.13 meV per atom in nine of ten, but about one magnetic run in fifty ended in another state."}, "notes": ["A learned potential took the relaxation's first steps, and DFT finished it. No distortion of lower symmetry was looked for, except any that an order of spins or orbitals brings, so the crystal may be unstable against one.", "The hull is built from a list of measured and predicted phases of these elements, in the same method. Most of those were relaxed by a learned potential and then loosely by DFT, which in a few left the potential's cell as it was.", "The energies of the metals with a U, and of O₂, F₂ and Cl₂, each have a shift that is fitted to measured formation enthalpies.", "A label such as Li1 counts that element's sites, in the structure's order.", "The formation energy is relative to bcc Li, Mn's fitted energy, H₂ molecules, black P (measured enthalpies usually start from red P or else from white P, which lies higher) and O₂'s fitted energy.", "Our list of phases has no other structure of this formula, so none was compared.", "Its gap is called direct or indirect in the zone of the magnetic cell, which is twice as large as the crystal's primitive cell and folds its bands.", "In our tests on oxides of divalent Mn or Ni, the gap in r²SCAN with a U was mostly too narrow, by up to 1.8 eV.", "r²SCAN+U can choose the wrong magnetic order, or give one to a crystal that really has none."], "values": {"formation_energy_eV_per_atom": -2.407, "energy_above_hull_meV_per_atom": 36, "band_gap_eV": 4.37, "gap_is_direct": false, "least_direct_gap_eV": 4.41, "density_g_per_cm3": 2.87, "volume_Å3_per_atom": 11.56, "magnetic_order": "antiferromagnetic", "kind_of_order_is_decided_in_this_method": true, "net_moment_μB_per_formula_unit": 0.0, "dimensions_of_bonding": 3, "is_polar": true, "nearest_neighbours_Å": {"H–O": 1.1, "P–O": 1.5, "Li–O": 1.91, "Mn–O": 2.1}, "neighbours": {"Li1": "6 O at 2.03 to 2.30 Å [LiO₆ octahedron, uneven bonds, angles 76 to 104°]", "Li2 and Li3": "4 O at 1.91 to 2.05 Å [LiO₄ tetrahedron, angles 92 to 127°]", "Mn1 and Mn2": "6 O (5 at 2.10 to 2.23 and 1 at 2.75 to 2.80 Å) [1 more O at 3.21 to 3.22 Å]", "H": "2 O at 1.10 and 1.31 Å (179° apart)", "P1, P2, P3 and P4": "4 O at 1.50 to 1.67 Å", "O1 and O14": "1 P at 1.51 Å, 2 Li at 1.91 to 2.05 Å and 1 Mn at 2.75 to 2.80 Å", "O2, O3, O7, O8, O11, O12 and O13": "1 P at 1.50 to 1.53 Å, 1 Li at 1.98 to 2.18 Å and 1 Mn at 2.10 to 2.20 Å", "O4": "1 P at 1.50 Å, 1 Mn at 2.10 Å and 1 Li at 2.30 Å", "O5": "1 H at 1.31 Å, 1 P at 1.51 Å and 1 Li at 2.07 Å", "O6 and O9": "2 P at 1.64 to 1.67 Å (121 to 122° apart) and 1 Mn at 2.23 Å", "O10": "1 H at 1.10 Å, 1 P at 1.53 Å and 1 Li at 2.28 Å"}, "shortest_distances_of_other_pairs_Å": {"Li–Li": 2.74, "Mn–P": 3.09, "Li–Mn": 3.16}, "lowest_mixture_of_other_formulas": [{"formula": "Li2MnP2O7", "space_group": "P2_1/c", "share_of_atoms": 0.5, "formation_energy_eV_per_atom": -2.549, "structure_is_from": "the Materials Project"}, {"formula": "LiMn2P3O10", "space_group": "P2_1/m", "share_of_atoms": 0.333, "formation_energy_eV_per_atom": -2.491, "structure_is_from": "the Materials Project"}, {"formula": "LiH2PO4", "space_group": "Pna2_1", "share_of_atoms": 0.167, "formation_energy_eV_per_atom": -2.031, "structure_is_from": "the Materials Project"}], "energy_above_that_mixture_meV_per_atom": 36}, "structure": {"cell": {"a": 5.009, "b": 4.99, "c": 12.594, "alpha": 85.15, "beta": 83.12, "gamma": 62.66}, "sites": [["Li", "1a", 0, 0, 0], ["Li", "1a", 0.2024, 0.2748, 0.4355], ["Li", "1a", 0.7897, 0.6952, 0.5747], ["Mn", "1a", 0.075, 0.9925, 0.7476], ["Mn", "1a", 0.9148, 0.975, 0.2633], ["H", "1a", 0.5125, 0.9625, 0.007], ["P", "1a", 0.3932, 0.3609, 0.8807], ["P", "1a", 0.4388, 0.3353, 0.6503], ["P", "1a", 0.5527, 0.6354, 0.3591], ["P", "1a", 0.5923, 0.6036, 0.1303], ["O", "1a", 0.2084, 0.337, 0.5826], ["O", "1a", 0.2262, 0.7004, 0.8825], ["O", "1a", 0.2405, 0.9033, 0.3746], ["O", "1a", 0.254, 0.732, 0.1444], ["O", "1a", 0.2853, 0.1986, 0.9686], ["O", "1a", 0.2995, 0.2776, 0.7699], ["O", "1a", 0.4466, 0.6358, 0.6531], ["O", "1a", 0.5457, 0.3346, 0.3565], ["O", "1a", 0.6899, 0.6915, 0.2382], ["O", "1a", 0.7013, 0.7642, 0.0397], ["O", "1a", 0.7331, 0.2345, 0.8663], ["O", "1a", 0.7516, 0.0676, 0.6345], ["O", "1a", 0.7639, 0.2658, 0.1272], ["O", "1a", 0.7849, 0.6365, 0.425]], "relaxed_in": "r²SCAN+U (U = 1.7 eV on Mn)", "before_relaxation": {"source": "a calculated one from the Alexandria database", "space_group": "P1", "cell": {"a": 5.068, "b": 5.079, "c": 12.881, "alpha": 85.94, "beta": 84.06, "gamma": 62.22}, "sites": [["Li", "1a", 0, 0, 0], ["Li", "1a", 0.2058, 0.294, 0.4295], ["Li", "1a", 0.7851, 0.6978, 0.5734], ["Mn", "1a", 0.0757, 0.9894, 0.7476], ["Mn", "1a", 0.9139, 0.9977, 0.2565], ["H", "1a", 0.5071, 0.9821, 0.0034], ["P", "1a", 0.3927, 0.3596, 0.875], ["P", "1a", 0.4389, 0.3378, 0.6481], ["P", "1a", 0.5512, 0.6538, 0.3548], ["P", "1a", 0.5964, 0.6264, 0.1285], ["O", "1a", 0.2128, 0.3432, 0.578], ["O", "1a", 0.2191, 0.6966, 0.8796], ["O", "1a", 0.2391, 0.923, 0.3684], ["O", "1a", 0.2587, 0.7518, 0.1402], ["O", "1a", 0.2904, 0.1941, 0.9599], ["O", "1a", 0.2963, 0.279, 0.7648], ["O", "1a", 0.4464, 0.6351, 0.6546], ["O", "1a", 0.5429, 0.3572, 0.3488], ["O", "1a", 0.6933, 0.7104, 0.2373], ["O", "1a", 0.7014, 0.7912, 0.0424], ["O", "1a", 0.7314, 0.2368, 0.8621], ["O", "1a", 0.7523, 0.0697, 0.6344], ["O", "1a", 0.7729, 0.2909, 0.1232], ["O", "1a", 0.7791, 0.6496, 0.4238]]}}, "notes_on_the_results": {"notes": ["Through its 6 O, Li1 shares edges with 2 Mn, and corners with 6 P. Through their 4 O, Li2 and Li3 each share an edge with 1 Li, and corners with 4 Mn and 4 P. Through its 6 O, each Mn shares edges with 1 Li and 1 P, and corners with 4 Li and 5 P. Through their 4 O, P1 and P4 each share corners with 3 Li, 3 Mn and 1 P (P–O–P 121 to 122°). Through their 4 O, P2 and P3 each share an edge with 1 Mn, and corners with 4 Li, 2 Mn and 1 P (P–O–P 121 to 122°).", "Occupations of the d shells' natural orbitals, out of 1 for each spin, with U = 1.7 eV on Mn: Mn1, majority 1.00 × 2, 0.99 × 3 and minority 0.09, 0.05, 0.04, 0.03, 0.02; Mn2, majority 1.00 × 2, 0.99 × 3 and minority 0.09, 0.05, 0.04, 0.02 × 2."]}, "run_times": {"relaxation_and_ground_state": ["The learned potential PET-OMat, first guess at the structure, which DFT may not use (24 atoms): 15 s on 4 vCPUs (AMD EPYC).", "r²SCAN+U single point, 26 runs (spin-polarised): from 6 s (24 atoms, 40 k-points, light settings) to 55 s (24 atoms, 192 k-points) on 16 vCPUs, summing to 11 min.", "r²SCAN+U relaxation, 2 runs (spin-polarised): 83 s (24 atoms, 40 k-points, 12 steps) and 2.4 min (48 atoms, 96 k-points, 2 steps) on 16 vCPUs (Intel Xeon).", "r²SCAN+U single point with band energies, 2 runs (48 atoms, 96 k-points, spin-polarised): 57 s (bands at 29 k-points) and 3.9 min (bands at 97 k-points) on 16 vCPUs.", "Together these used 5.1 vCPU-hours."]}}